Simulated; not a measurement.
{"formula": "EuTc2O8", "space_group": "P-3m1", "property": "magnetic ordering temperature, exchange couplings and magnons", "method": {"name": "r²SCAN+U (U = 5.4 eV on Eu) linear response, with a classical Monte Carlo", "program": "The DFT code and UppASD 6.0.2"}, "notes": ["These values belong to the calculated collinear order, which may well not be the real one, and another order would have others.", "The spins are turned slightly, with all the electrons free to relax, and the energy is mapped on E = −Σ J e·e over pairs of unit vectors, so a positive J favours parallel spins.", "The Curie–Weiss temperature is much rougher than an ordering temperature, and can have the wrong sign where couplings compete.", "A coupling's neighbours are the number of such pairs that an atom of its first site has, on average.", "The remaining notes are on the crystal's structure and ground state.", "r²SCAN can make the volume of a compound of divalent Eu 5% too small."], "caution": "Some of these results are doubtful; see the notes after them.", "values": {"curie_temperature_K": 2.4, "mean_field_temperature_K": 3.1, "curie_weiss_temperature_K": 3.1, "model_keeps_the_order": true, "magnon_bandwidth_meV": 0.33, "spin_wave_stiffness_meV_Å2": 1.4, "exchange_stiffness_pJ_per_m": 0.02, "mean_spins_with_what_they_induce_μB": {"Eu": 7.0}, "chief_couplings": [{"pair": "Eu–Eu", "distance_Å": 4.9, "neighbours": 2, "J_meV": 0.02}, {"pair": "Eu–Eu", "distance_Å": 6.37, "neighbours": 6, "J_meV": 0.11}]}, "structure": {"cell": {"a": 6.366, "c": 4.9}, "sites": [["Eu", "1a", 0, 0, 0], ["Tc", "2d", "1/3", "2/3", 0.3637], ["O", "2d", "1/3", "2/3", 0.7095], ["O", "6i", 0.1841, 0.8159, 0.2555]], "relaxed_in": "r²SCAN+rVV10", "starting_structure": "a guess, made by putting other elements into another crystal's structure, and relaxing or resizing it with learned potentials"}, "ground_state": {"method": "r²SCAN+rVV10", "program": "dft", "energy_above_hull_meV_per_atom": 6, "magnetic_order": "ferromagnetic", "kind_of_order_is_decided_in_this_method": false}, "notes_on_the_results": {"notes": ["Europium's couplings are weak, so they can be sensitive to the PAW data, to the U, and to the orbitals on which that acts, which here are orthogonalised pseudo-atomic ones.", "In this calculation it is an insulator, with a gap of 0.58 eV. That is judged on a k-mesh, between whose points so narrow a gap may close.", "All of one atom's couplings add up to: Eu +0.81 meV. The model fades them out between 7 and 14 Å, and each sum is of the faded ones, though the chief couplings are given whole.", "In the model this order is stable against every small turn, so no spiral, canting or other order lies lower.", "The magnons are from linear spin-wave theory without anisotropy. Their stiffness is the geometric mean of three principal values that run from 0.55 to 2.3 meV Å².", "The response is on a k-mesh of 189 points, with a smearing of 0.05 eV.", "The remaining notes are on the crystal's structure and ground state.", "The crystal's relaxation moved far from the starting structure.", "The magnetic order is undecided, since the lowest states are too close to rank with confidence.", "r²SCAN puts europium's filled 4f states too high, which often closes a gap, and then makes its magnetic order unreliable. In that functional the crystal's electrons nearly fill whole bands, so the real one may well be a semiconductor.", "r²SCAN+rVV10 can choose the wrong magnetic order in a metal."]}, "run_times": {"this_property": ["r²SCAN+U single point (11 atoms, 150 k-points, spin-polarised, light settings): 18 s on 4 vCPUs (Intel Xeon).", "r²SCAN+U single point with exchange couplings (11 atoms, 189 k-points, spin-polarised): 5.3 min on 4 vCPUs (Intel Xeon).", "UppASD, classical Heisenberg Monte Carlo temperature scan with the model's ground state and spin waves (1 spin and 35 couplings per cell, supercells of some thousands of spins): 63 s on 2 vCPUs (Intel Xeon).", "Together these used 25 vCPU-minutes."]}}